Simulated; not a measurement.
{"formula": "Ca3(BO3)2", "space_group": "Pnnm", "property": "electronic permittivity and Born charges", "method": {"name": "HSE06 perturbation theory, with the ions held, on the structure from r²SCAN", "program": "dft", "known_error": "In our tests of HSE06 on 19 crystals without moments, the electronic permittivity was typically 2% from the measured one, and at worst 35% too low."}, "notes": ["The indices and the reflectance, at normal incidence, hold well below the gap and above the vibrations, and the polarisability is by Clausius and Mossotti's relation. A single permittivity is a mean over directions, and the single index and the reflectance follow from the mean electronic permittivity. The principal indices are listed lowest first, and the birefringence is their spread.", "Tensors have x along a and y in the plane of a and b, and a Born tensor is that of the atom at its site's listed position, with a row for each direction of the field. An element's sites are numbered in the structure's order.", "The structure's stability wasn't tested in HSE06.", "The remaining notes are on the crystal's structure and ground state.", "The gap in r²SCAN is typically 20 to 30% too narrow, by our tests."], "structure": {"cell": {"a": 4.832, "b": 6.105, "c": 9.224}, "sites": [["Ca", "2a", 0, 0, 0], ["Ca", "4f", 0, 0.5, 0.1875], ["B", "4g", 0.4628, 0.2595, 0], ["O", "4g", 0.2613, 0.6843, 0], ["O", "8h", 0.1794, 0.7195, 0.3714]], "relaxed_in": "r²SCAN", "starting_structure": "a guess, made by putting other elements into another crystal's structure, and relaxing or resizing it with learned potentials"}, "values": {"electronic_permittivity": 2.76, "refractive_index": 1.66, "principal_refractive_indices": [1.649, 1.659, 1.673], "birefringence": 0.024, "reflectance_below_the_gap": 0.062, "electronic_polarisability_Å3_per_formula_unit": 12.0, "electronic_permittivity_tensor": [[2.8, 0, 0], [0, 2.72, 0], [0, 0, 2.75]], "born_charges_e": [{"site": "Ca1", "mean": 2.32, "tensor": [[2.57, 0.09, 0], [0.18, 2.59, 0], [0, 0, 1.8]]}, {"site": "Ca2", "mean": 2.37, "tensor": [[2.19, -0.01, 0], [0, 2.37, 0], [0, 0, 2.54]]}, {"site": "B", "mean": 2.04, "tensor": [[2.65, 0.55, 0], [0.55, 1.04, 0], [0, 0, 2.42]]}, {"site": "O1", "mean": -1.88, "tensor": [[-2.57, -0.22, 0], [-0.25, -1.66, 0], [0, 0, -1.41]]}, {"site": "O2", "mean": -1.84, "tensor": [[-1.78, 0.02, 0.31], [0.02, -1.52, -0.18], [0.29, -0.15, -2.23]]}]}, "ground_state": {"method": "r²SCAN", "program": "dft", "energy_above_hull_meV_per_atom": 28, "magnetic_order": "none"}, "notes_on_the_results": {"notes": ["The remaining notes are on the crystal's structure and ground state.", "The crystal lies 28 meV per atom above another structure of this formula, a measured one (COD 9007607) in space group R-3c."]}, "run_times": {"this_property": ["HSE06 single point (22 atoms, 12 k-points): 8 s on 16 vCPUs (Intel Xeon).", "HSE06 DFPT permittivity and Born charges with their ground state (22 atoms, 12 k-points, further k-points of its own for the field's response): 75 s on 16 vCPUs (Intel Xeon).", "Together these used 22 vCPU-minutes."]}}